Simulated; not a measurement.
{"material": "amorphous Tm₀.₉Ba₀.₁O₁.₄₅ on 4H-SiC", "family": "amorphous insulators on GaN and silicon carbide", "design": {"channel": "4H-SiC", "host": "Tm", "guest": "Ba", "share": 0.1, "nitrogen": 0}, "what": "one periodic stack of amorphous Tm₀.₉Ba₀.₁O₁.₄₅ and 4H-SiC(0001), with two interfaces", "formula": "Ba4Tm34C120H24O67Si120", "method": "Quenched from the melt with the learned potential PET-MAD, and partly relaxed in r²SCAN (our DFT code) with the channel's inner planes held. The barriers use this stack's line-up, HSE06 edges for the channel, and dielectric-dependent PBE0 edges for the vibrating glass. The channel is two mirrored halves, whose backs are capped with hydrogen and face each other across a gap.", "check_against_measurements": {"summary": "Barriers for holes were compared with 18 photoemission values from three groups, mostly of simple oxides on GaN. A change of insulator within one group's values was 0.63 eV off, against 1.03 eV for predicting no change, but among the metal oxides alone it was hardly better than predicting no change. Barriers for electrons failed the same check (1.6 eV off, no better than no change), and oxynitrides, the interface's own dipole and the other properties are unchecked.", "properties": {"barrier for holes": {"bar": "missed, with an error in a change of 0.63 eV, where 0.5 was allowed and predicting no change gives 1.03", "least_change_taken_as_resolved": "0.65 eV"}}, "failed": {"barrier for electrons": "an error in a change of 1.63 eV, against a bar of 0.50 and 1.60 for predicting no change"}}, "known_limit": "Against 12 measured cases on GaN and SiC, ten of this method's conduction edges were within about 0.8 eV, as often high as low. MgO's was about 3 eV too low, and that of an oxide of Al and Ti 1.5 eV too high. So a change in the barrier for electrons between insulators was no better than predicting none. Where our DFT code holds a lanthanide's 4f shell in the core, it uses pslibrary's PAW files with an added f projector. That projector was set by agreement with VASP, so a repeat in VASP isn't wholly independent.", "caveats": ["The learned potential treated Tm as Lu. DFT has Tm with its 4f shell in the core, so the edges leave out any 4f levels.", "By our own rule, a cell is partly crystallised if its cations' strongest Bragg peak is over half a perfect crystal's. Glassy ones have 0.15 to 0.4 of it, and some lie between.", "The hybrid's gaps of these glasses can miss those of real films by about 2 eV either way. Silica's is 9.9 eV against a measured 8.9 (Afanas'ev and Stesmans, 2000), and MgO's barriers on GaN are 2.3 eV for holes and 0.1 for electrons, against a measured 1.2 and 2.8 (Supardan and colleagues, 2019)."], "quench_ps": 13.8, "partly_crystallised": false, "strongest_bragg_peak_of_the_cations": 0.352, "barriers_ev": {"electrons": 0.175, "holes": 2.261}, "r2scan_gap_at_one_k_point_ev": 2.07, "largest_force_left_ev_angstrom": 0.321, "structure_from_learned_potential": {"lattice_angstrom": [[9.228, 5.328, 0.0], [-9.228, 5.328, 0.0], [0.0, 0.0, 46.796]], "sites_fractional": [["Si", 0.0003, 0.514, 0.5842], ["Si", 0.1653, 0.8368, 0.5854], ["Si", 0.9928, 0.9934, 0.5857], ["Si", 0.1641, 0.3363, 0.5856], ["Si", 0.3281, 0.6683, 0.5853], ["Si", 0.3333, 0.1701, 0.5871], ["Si", 0.4944, 0.5049, 0.5855], ["Si", 0.6623, 0.8399, 0.5855], ["Si", 0.4931, 0.9971, 0.5855], ["Si", 0.6655, 0.3311, 0.5863], ["Si", 0.8192, 0.6618, 0.5844], ["Si", 0.834, 0.1729, 0.5865], ["C", 0.1675, 0.6736, 0.5708], ["C", 0.3307, 0.0039, 0.5722], ["C", 0.1623, 0.1656, 0.5734], ["C", 0.3285, 0.5011, 0.5718], ["C", 0.495, 0.8335, 0.5716], ["C", 0.4998, 0.3369, 0.5734], ["C", 0.6599, 0.6709, 0.5716], ["C", 0.8326, 0.0046, 0.5727], ["C", 0.6636, 0.1649, 0.5727], ["C", 0.8267, 0.4992, 0.5715], ["C", 0.9931, 0.8284, 0.5724], ["C", 0.999, 0.3403, 0.5728], ["Si", 0.1672, 0.6681, 0.5313], ["Si", 0.333, 0.0008, 0.532], ["Si", 0.1659, 0.1663, 0.5324], ["Si", 0.3325, 0.5002, 0.5317], ["Si", 0.499, 0.8332, 0.5317], ["Si", 0.5001, 0.3338, 0.5324], ["Si", 0.6653, 0.6674, 0.5316], ["Si", 0.8334, 0.0011, 0.5321], ["Si", 0.6661, 0.1663, 0.5321], ["Si", 0.8318, 0.4995, 0.5315], ["Si", 0.9988, 0.8323, 0.5319], ["Si", 0.9998, 0.3344, 0.5321], ["C", 0.1667, 0.5, 0.5185], ["C", 0.3333, 0.8333, 0.5185], ["C", 0.1667, 1.0, 0.5185], ["C", 0.3333, 0.3333, 0.5185], ["C", 0.5, 0.6667, 0.5185], ["C", 0.5, 0.1667, 0.5185], ["C", 0.6667, 0.5, 0.5185], ["C", 0.8333, 0.8333, 0.5185], ["C", 0.6667, 1.0, 0.5185], ["C", 0.8333, 0.3333, 0.5185], ["C", 0.0, 0.6667, 0.5185], ["C", 0.0, 0.1667, 0.5185], ["Si", 0.1667, 0.5, 0.478], ["Si", 0.3333, 0.8333, 0.478], ["Si", 0.1667, 1.0, 0.478], ["Si", 0.3333, 0.3333, 0.478], ["Si", 0.5, 0.6667, 0.478], ["Si", 0.5, 0.1667, 0.478], ["Si", 0.6667, 0.5, 0.478], ["Si", 0.8333, 0.8333, 0.478], ["Si", 0.6667, 1.0, 0.478], ["Si", 0.8333, 0.3333, 0.478], ["Si", 0.0, 0.6667, 0.478], ["Si", 0.0, 0.1667, 0.478], ["C", 0.1667, 0.6667, 0.4645], ["C", 0.3333, 0.0, 0.4645], ["C", 0.1667, 0.1667, 0.4645], ["C", 0.3333, 0.5, 0.4645], ["C", 0.5, 0.8333, 0.4645], ["C", 0.5, 0.3333, 0.4645], ["C", 0.6667, 0.6667, 0.4645], ["C", 0.8333, 0.0, 0.4645], ["C", 0.6667, 0.1667, 0.4645], ["C", 0.8333, 0.5, 0.4645], ["C", 0.0, 0.8333, 0.4645], ["C", 0.0, 0.3333, 0.4645], ["Si", 0.1667, 0.6667, 0.4242], ["Si", 0.3333, 0.0, 0.4242], ["Si", 0.1667, 0.1667, 0.4242], ["Si", 0.3333, 0.5, 0.4242], ["Si", 0.5, 0.8333, 0.4242], ["Si", 0.5, 0.3333, 0.4242], ["Si", 0.6667, 0.6667, 0.4242], ["Si", 0.8333, 0.0, 0.4242], ["Si", 0.6667, 0.1667, 0.4242], ["Si", 0.8333, 0.5, 0.4242], ["Si", 0.0, 0.8333, 0.4242], ["Si", 0.0, 0.3333, 0.4242], ["C", 1.0, 0.5, 0.4109], ["C", 0.1667, 0.8333, 0.4109], ["C", 0.0, 0.0, 0.4109], ["C", 0.1667, 0.3333, 0.4109], ["C", 0.3333, 0.6667, 0.4109], ["C", 0.3333, 0.1667, 0.4109], ["C", 0.5, 0.5, 0.4109], ["C", 0.6667, 0.8333, 0.4109], ["C", 0.5, 1.0, 0.4109], ["C", 0.6667, 0.3333, 0.4109], ["C", 0.8333, 0.6667, 0.4109], ["C", 0.8333, 0.1667, 0.4109], ["Si", 1.0, 0.5, 0.3704], ["Si", 0.1667, 0.8333, 0.3704], ["Si", 0.0, 0.0, 0.3704], ["Si", 0.1667, 0.3333, 0.3704], ["Si", 0.3333, 0.6667, 0.3704], ["Si", 0.3333, 0.1667, 0.3704], ["Si", 0.5, 0.5, 0.3704], ["Si", 0.6667, 0.8333, 0.3704], ["Si", 0.5, 1.0, 0.3704], ["Si", 0.6667, 0.3333, 0.3704], ["Si", 0.8333, 0.6667, 0.3704], ["Si", 0.8333, 0.1667, 0.3704], ["C", 0.1667, 0.6667, 0.3569], ["C", 0.3333, 0.0, 0.3569], ["C", 0.1667, 0.1667, 0.3569], ["C", 0.3333, 0.5, 0.3569], ["C", 0.5, 0.8333, 0.3569], ["C", 0.5, 0.3333, 0.3569], ["C", 0.6667, 0.6667, 0.3569], ["C", 0.8333, 0.0, 0.3569], ["C", 0.6667, 0.1667, 0.3569], ["C", 0.8333, 0.5, 0.3569], ["C", 0.0, 0.8333, 0.3569], ["C", 0.0, 0.3333, 0.3569], ["H", 0.1667, 0.6667, 0.334], ["H", 0.3333, 0.0, 0.334], ["H", 0.1667, 0.1667, 0.334], ["H", 0.3333, 0.5, 0.334], ["H", 0.5, 0.8333, 0.334], ["H", 0.5, 0.3333, 0.334], ["H", 0.6667, 0.6667, 0.334], ["H", 0.8333, 0.0, 0.334], ["H", 0.6667, 0.1667, 0.334], ["H", 0.8333, 0.5, 0.334], ["H", 0.0, 0.8333, 0.334], ["H", 0.0, 0.3333, 0.334], ["Si", 0.9992, 0.5035, 0.9984], ["Si", 0.1651, 0.8398, 0.9983], ["Si", 0.9975, 0.0001, 0.0011], ["Si", 0.1672, 0.3366, 0.0081], ["Si", 0.3326, 0.6707, 0.9972], ["Si", 0.3344, 0.1701, 0.0011], ["Si", 0.503, 0.506, 0.0009], ["Si", 0.6678, 0.8371, 0.9983], ["Si", 0.5006, 0.0035, 0.9975], ["Si", 0.671, 0.3368, 0.0016], ["Si", 0.8319, 0.6677, 0.9964], ["Si", 0.8351, 0.17, 0.001], ["C", 0.1667, 0.6711, 0.0117], ["C", 0.3341, 0.0032, 0.0129], ["C", 0.1667, 0.1684, 0.0143], ["C", 0.3338, 0.5045, 0.0135], ["C", 0.4994, 0.8356, 0.0118], ["C", 0.5011, 0.3364, 0.0138], ["C", 0.6681, 0.6716, 0.0131], ["C", 0.8328, 0.0024, 0.0138], ["C", 0.6671, 0.1672, 0.0136], ["C", 0.8356, 0.5039, 0.0135], ["C", 0.9986, 0.8346, 0.0131], ["C", 0.0009, 0.3377, 0.0142], ["Si", 0.1666, 0.6682, 0.0527], ["Si", 0.3338, 0.0, 0.0533], ["Si", 0.1666, 0.1661, 0.055], ["Si", 0.3341, 0.5021, 0.0545], ["Si", 0.4998, 0.834, 0.0527], ["Si", 0.5008, 0.3339, 0.054], ["Si", 0.6679, 0.6681, 0.0532], ["Si", 0.8322, 0.9992, 0.0538], ["Si", 0.6661, 0.1658, 0.0537], ["Si", 0.8343, 0.5018, 0.0534], ["Si", 0.999, 0.8323, 0.0532], ["Si", 0.9994, 0.3344, 0.0548], ["C", 0.1667, 0.5, 0.0671], ["C", 0.3333, 0.8333, 0.0671], ["C", 0.1667, 1.0, 0.0671], ["C", 0.3333, 0.3333, 0.0671], ["C", 0.5, 0.6667, 0.0671], ["C", 0.5, 0.1667, 0.0671], ["C", 0.6667, 0.5, 0.0671], ["C", 0.8333, 0.8333, 0.0671], ["C", 0.6667, 1.0, 0.0671], ["C", 0.8333, 0.3333, 0.0671], ["C", 0.0, 0.6667, 0.0671], ["C", 0.0, 0.1667, 0.0671], ["Si", 0.1667, 0.5, 0.1076], ["Si", 0.3333, 0.8333, 0.1076], ["Si", 0.1667, 1.0, 0.1076], ["Si", 0.3333, 0.3333, 0.1076], ["Si", 0.5, 0.6667, 0.1076], ["Si", 0.5, 0.1667, 0.1076], ["Si", 0.6667, 0.5, 0.1076], ["Si", 0.8333, 0.8333, 0.1076], ["Si", 0.6667, 1.0, 0.1076], ["Si", 0.8333, 0.3333, 0.1076], ["Si", 0.0, 0.6667, 0.1076], ["Si", 0.0, 0.1667, 0.1076], ["C", 0.1667, 0.6667, 0.1211], ["C", 0.3333, 0.0, 0.1211], ["C", 0.1667, 0.1667, 0.1211], ["C", 0.3333, 0.5, 0.1211], ["C", 0.5, 0.8333, 0.1211], ["C", 0.5, 0.3333, 0.1211], ["C", 0.6667, 0.6667, 0.1211], ["C", 0.8333, 0.0, 0.1211], ["C", 0.6667, 0.1667, 0.1211], ["C", 0.8333, 0.5, 0.1211], ["C", 0.0, 0.8333, 0.1211], ["C", 0.0, 0.3333, 0.1211], ["Si", 0.1667, 0.6667, 0.1614], ["Si", 0.3333, 0.0, 0.1614], ["Si", 0.1667, 0.1667, 0.1614], ["Si", 0.3333, 0.5, 0.1614], ["Si", 0.5, 0.8333, 0.1614], ["Si", 0.5, 0.3333, 0.1614], ["Si", 0.6667, 0.6667, 0.1614], ["Si", 0.8333, 0.0, 0.1614], ["Si", 0.6667, 0.1667, 0.1614], ["Si", 0.8333, 0.5, 0.1614], ["Si", 0.0, 0.8333, 0.1614], ["Si", 0.0, 0.3333, 0.1614], ["C", 1.0, 0.5, 0.1748], ["C", 0.1667, 0.8333, 0.1748], ["C", 0.0, 0.0, 0.1748], ["C", 0.1667, 0.3333, 0.1748], ["C", 0.3333, 0.6667, 0.1748], ["C", 0.3333, 0.1667, 0.1748], ["C", 0.5, 0.5, 0.1748], ["C", 0.6667, 0.8333, 0.1748], ["C", 0.5, 1.0, 0.1748], ["C", 0.6667, 0.3333, 0.1748], ["C", 0.8333, 0.6667, 0.1748], ["C", 0.8333, 0.1667, 0.1748], ["Si", 1.0, 0.5, 0.2152], ["Si", 0.1667, 0.8333, 0.2152], ["Si", 0.0, 0.0, 0.2152], ["Si", 0.1667, 0.3333, 0.2152], ["Si", 0.3333, 0.6667, 0.2152], ["Si", 0.3333, 0.1667, 0.2152], ["Si", 0.5, 0.5, 0.2152], ["Si", 0.6667, 0.8333, 0.2152], ["Si", 0.5, 1.0, 0.2152], ["Si", 0.6667, 0.3333, 0.2152], ["Si", 0.8333, 0.6667, 0.2152], ["Si", 0.8333, 0.1667, 0.2152], ["C", 0.1667, 0.6667, 0.2287], ["C", 0.3333, 0.0, 0.2287], ["C", 0.1667, 0.1667, 0.2287], ["C", 0.3333, 0.5, 0.2287], ["C", 0.5, 0.8333, 0.2287], ["C", 0.5, 0.3333, 0.2287], ["C", 0.6667, 0.6667, 0.2287], ["C", 0.8333, 0.0, 0.2287], ["C", 0.6667, 0.1667, 0.2287], ["C", 0.8333, 0.5, 0.2287], ["C", 0.0, 0.8333, 0.2287], ["C", 0.0, 0.3333, 0.2287], ["H", 0.1667, 0.6667, 0.2516], ["H", 0.3333, 0.0, 0.2516], ["H", 0.1667, 0.1667, 0.2516], ["H", 0.3333, 0.5, 0.2516], ["H", 0.5, 0.8333, 0.2516], ["H", 0.5, 0.3333, 0.2516], ["H", 0.6667, 0.6667, 0.2516], ["H", 0.8333, 0.0, 0.2516], ["H", 0.6667, 0.1667, 0.2516], ["H", 0.8333, 0.5, 0.2516], ["H", 0.0, 0.8333, 0.2516], ["H", 0.0, 0.3333, 0.2516], ["O", 0.9775, 0.3553, 0.8535], ["Tm", 0.9873, 0.3875, 0.7104], ["O", 0.7962, 0.9706, 0.7975], ["O", 0.3313, 0.6603, 0.9629], ["Tm", 0.1538, 0.3312, 0.7622], ["O", 0.9647, 0.0574, 0.8491], ["Tm", 0.9058, 0.3931, 0.6474], ["Tm", 0.5054, 0.3435, 0.9436], ["O", 0.3876, 0.173, 0.7221], ["O", 0.9485, 0.5342, 0.7366], ["O", 0.1052, 0.0874, 0.6847], ["Tm", 0.9733, 0.7621, 0.6465], ["O", 0.8275, 0.6622, 0.9627], ["O", 0.513, 0.5298, 0.6757], ["O", 0.8535, 0.1861, 0.9666], ["O", 0.7882, 0.6471, 0.6194], ["Tm", 0.521, 0.038, 0.9186], ["Ba", 0.4891, 0.498, 0.8174], ["Tm", 0.6307, 0.4691, 0.647], ["Tm", 0.1659, 0.6581, 0.7562], ["O", 0.4576, 0.0194, 0.6772], ["O", 0.2679, 0.5437, 0.7834], ["O", 0.604, 0.2746, 0.9111], ["O", 0.9491, 0.2036, 0.7359], ["Tm", 0.1515, 0.1275, 0.8153], ["O", 0.5752, 0.0948, 0.7507], ["Tm", 0.8346, 0.8136, 0.8363], ["Tm", 0.1258, 0.4981, 0.8189], ["O", 0.6179, 0.0486, 0.8417], ["O", 0.3335, 0.1761, 0.622], ["Ba", 0.5137, 0.6633, 0.9253], ["O", 0.3252, 0.0543, 0.9048], ["O", 0.0925, 0.4299, 0.6706], ["Tm", 0.8804, 0.6628, 0.7102], ["Ba", 0.4929, 0.6429, 0.7244], ["O", 0.0186, 0.9032, 0.8042], ["O", 0.1681, 0.3367, 0.621], ["O", 0.7209, 0.9693, 0.6781], ["O", 0.9264, 0.4878, 0.9042], ["O", 0.9938, 0.4852, 0.9642], ["Tm", 0.7572, 0.0849, 0.7637], ["O", 0.3252, 0.178, 0.9659], ["O", 0.4207, 0.7224, 0.6728], ["O", 0.7547, 0.6513, 0.8012], ["Tm", 0.8152, 0.3301, 0.9354], ["O", 0.0589, 0.2719, 0.8034], ["O", 0.2476, 0.8821, 0.749], ["Tm", 0.5675, 0.1611, 0.7094], ["Tm", 0.6543, 0.0764, 0.6505], ["O", 0.4892, 0.5154, 0.6205], ["Tm", 0.3815, 0.1152, 0.766], ["O", 0.268, 0.2651, 0.852], ["O", 0.8316, 0.7889, 0.6788], ["O", 0.6812, 0.8535, 0.9635], ["Tm", 0.1389, 0.8081, 0.823], ["Tm", 0.7799, 0.4908, 0.7769], ["Tm", 0.4342, 0.2545, 0.8807], ["O", 0.8393, 0.1905, 0.6216], ["Tm", 0.8903, 0.9914, 0.7051], ["O", 0.7291, 0.8966, 0.7402], ["Tm", 0.5701, 0.1945, 0.8196], ["O", 0.0074, 0.017, 0.9667], ["O", 0.0041, 0.552, 0.6177], ["O", 0.6628, 0.8599, 0.6197], ["O", 0.9848, 0.8802, 0.7307], ["O", 0.3272, 0.046, 0.8143], ["Tm", 0.8483, 0.0293, 0.9393], ["Tm", 0.0847, 0.2283, 0.8772], ["O", 0.7325, 0.611, 0.7442], ["O", 0.1664, 0.8593, 0.9636], ["O", 0.7772, 0.2603, 0.7972], ["O", 0.989, 0.9723, 0.621], ["Tm", 0.8541, 0.4742, 0.8647], ["O", 0.4085, 0.3887, 0.9079], ["O", 0.9519, 0.7006, 0.8513], ["O", 0.6218, 0.3578, 0.8502], ["O", 0.1265, 0.7968, 0.6808], ["O", 0.4949, 0.5045, 0.9667], ["O", 0.4445, 0.8343, 0.8975], ["O", 0.4813, 0.9828, 0.6202], ["Tm", 0.149, 0.1505, 0.6423], ["O", 0.7528, 0.1215, 0.9137], ["O", 0.0379, 0.6111, 0.7955], ["O", 0.8399, 0.5416, 0.6689], ["Tm", 0.6374, 0.7659, 0.659], ["O", 0.5609, 0.3284, 0.7855], ["Tm", 0.4853, 0.8315, 0.8545], ["Tm", 0.8433, 0.1472, 0.8278], ["Tm", 0.3161, 0.832, 0.6526], ["O", 0.5013, 0.012, 0.963], ["O", 0.1946, 0.5022, 0.7299], ["Tm", 0.1683, 0.0266, 0.937], ["O", 0.6713, 0.3335, 0.967], ["O", 0.1677, 0.8426, 0.6203], ["O", 0.3172, 0.6649, 0.6201], ["O", 0.249, 0.2126, 0.7745], ["O", 0.6757, 0.3268, 0.6218], ["O", 0.6126, 0.7324, 0.8496], ["O", 0.7665, 0.2595, 0.684], ["Ba", 0.1565, 0.6787, 0.9273], ["Tm", 0.3118, 0.5162, 0.6519], ["O", 0.0389, 0.0928, 0.9118], ["Tm", 0.8452, 0.8277, 0.769], ["Tm", 0.1963, 0.9753, 0.71], ["O", 0.2679, 0.7095, 0.8372]]}, "structure_after_r2scan": {"lattice_angstrom": [[9.228, 5.328, 0.0], [-9.228, 5.328, 0.0], [0.0, 0.0, 46.796]], "sites_fractional": [["Si", 0.0013, 0.5089, 0.5852], ["Si", 0.1674, 0.8355, 0.5854], ["Si", 0.9942, 0.9919, 0.5857], ["Si", 0.1669, 0.3311, 0.5859], ["Si", 0.329, 0.6639, 0.5846], ["Si", 0.3386, 0.1693, 0.5868], ["Si", 0.4988, 0.5019, 0.585], ["Si", 0.6644, 0.8347, 0.5853], ["Si", 0.4988, 0.9961, 0.5858], ["Si", 0.6723, 0.3302, 0.5848], ["Si", 0.8232, 0.6609, 0.585], ["Si", 0.8323, 0.1639, 0.586], ["C", 0.167, 0.6699, 0.5713], ["C", 0.3345, 0.0023, 0.5729], ["C", 0.1662, 0.1627, 0.5734], ["C", 0.3311, 0.4975, 0.5719], ["C", 0.4972, 0.8306, 0.5717], ["C", 0.5034, 0.3348, 0.5731], ["C", 0.663, 0.6677, 0.5716], ["C", 0.8331, 0.9996, 0.5721], ["C", 0.6659, 0.1622, 0.5719], ["C", 0.8319, 0.4997, 0.5715], ["C", 0.996, 0.8277, 0.5725], ["C", 1.0, 0.3357, 0.5738], ["Si", 0.1666, 0.6674, 0.5315], ["Si", 0.3336, 0.0005, 0.5321], ["Si", 0.1667, 0.1656, 0.5324], ["Si", 0.333, 0.4996, 0.5317], ["Si", 0.4995, 0.8328, 0.5317], ["Si", 0.5007, 0.3335, 0.5321], ["Si", 0.6658, 0.6669, 0.5316], ["Si", 0.8332, 1.0, 0.5319], ["Si", 0.6664, 0.1654, 0.5318], ["Si", 0.8331, 0.5001, 0.5315], ["Si", 0.9991, 0.8318, 0.5319], ["Si", 0.9999, 0.3338, 0.5324], ["C", 0.1667, 0.5, 0.5185], ["C", 0.3333, 0.8333, 0.5185], ["C", 0.1667, 1.0, 0.5185], ["C", 0.3333, 0.3333, 0.5185], ["C", 0.5, 0.6667, 0.5185], ["C", 0.5, 0.1667, 0.5185], ["C", 0.6667, 0.5, 0.5185], ["C", 0.8333, 0.8333, 0.5185], ["C", 0.6667, 1.0, 0.5185], ["C", 0.8333, 0.3333, 0.5185], ["C", 0.0, 0.6667, 0.5185], ["C", 0.0, 0.1667, 0.5185], ["Si", 0.1667, 0.5, 0.478], ["Si", 0.3333, 0.8333, 0.478], ["Si", 0.1667, 1.0, 0.478], ["Si", 0.3333, 0.3333, 0.478], ["Si", 0.5, 0.6667, 0.478], ["Si", 0.5, 0.1667, 0.478], ["Si", 0.6667, 0.5, 0.478], ["Si", 0.8333, 0.8333, 0.478], ["Si", 0.6667, 1.0, 0.478], ["Si", 0.8333, 0.3333, 0.478], ["Si", 0.0, 0.6667, 0.478], ["Si", 0.0, 0.1667, 0.478], ["C", 0.1667, 0.6667, 0.4645], ["C", 0.3333, 0.0, 0.4645], ["C", 0.1667, 0.1667, 0.4645], ["C", 0.3333, 0.5, 0.4645], ["C", 0.5, 0.8333, 0.4645], ["C", 0.5, 0.3333, 0.4645], ["C", 0.6667, 0.6667, 0.4645], ["C", 0.8333, 0.0, 0.4645], ["C", 0.6667, 0.1667, 0.4645], ["C", 0.8333, 0.5, 0.4645], ["C", 0.0, 0.8333, 0.4645], ["C", 0.0, 0.3333, 0.4645], ["Si", 0.1667, 0.6667, 0.4242], ["Si", 0.3333, 0.0, 0.4242], ["Si", 0.1667, 0.1667, 0.4242], ["Si", 0.3333, 0.5, 0.4242], ["Si", 0.5, 0.8333, 0.4242], ["Si", 0.5, 0.3333, 0.4242], ["Si", 0.6667, 0.6667, 0.4242], ["Si", 0.8333, 0.0, 0.4242], ["Si", 0.6667, 0.1667, 0.4242], ["Si", 0.8333, 0.5, 0.4242], ["Si", 0.0, 0.8333, 0.4242], ["Si", 0.0, 0.3333, 0.4242], ["C", 1.0, 0.5, 0.4109], ["C", 0.1667, 0.8333, 0.4109], ["C", 0.0, 0.0, 0.4109], ["C", 0.1667, 0.3333, 0.4109], ["C", 0.3333, 0.6667, 0.4109], ["C", 0.3333, 0.1667, 0.4109], ["C", 0.5, 0.5, 0.4109], ["C", 0.6667, 0.8333, 0.4109], ["C", 0.5, 1.0, 0.4109], ["C", 0.6667, 0.3333, 0.4109], ["C", 0.8333, 0.6667, 0.4109], ["C", 0.8333, 0.1667, 0.4109], ["Si", 1.0, 0.5, 0.3704], ["Si", 0.1667, 0.8333, 0.3704], ["Si", 0.0, 0.0, 0.3704], ["Si", 0.1667, 0.3333, 0.3704], ["Si", 0.3333, 0.6667, 0.3704], ["Si", 0.3333, 0.1667, 0.3704], ["Si", 0.5, 0.5, 0.3704], ["Si", 0.6667, 0.8333, 0.3704], ["Si", 0.5, 1.0, 0.3704], ["Si", 0.6667, 0.3333, 0.3704], ["Si", 0.8333, 0.6667, 0.3704], ["Si", 0.8333, 0.1667, 0.3704], ["C", 0.1667, 0.6667, 0.3569], ["C", 0.3333, 0.0, 0.3569], ["C", 0.1667, 0.1667, 0.3569], ["C", 0.3333, 0.5, 0.3569], ["C", 0.5, 0.8333, 0.3569], ["C", 0.5, 0.3333, 0.3569], ["C", 0.6667, 0.6667, 0.3569], ["C", 0.8333, 0.0, 0.3569], ["C", 0.6667, 0.1667, 0.3569], ["C", 0.8333, 0.5, 0.3569], ["C", 0.0, 0.8333, 0.3569], ["C", 0.0, 0.3333, 0.3569], ["H", 0.1667, 0.6667, 0.334], ["H", 0.3333, 0.0, 0.334], ["H", 0.1667, 0.1667, 0.334], ["H", 0.3333, 0.5, 0.334], ["H", 0.5, 0.8333, 0.334], ["H", 0.5, 0.3333, 0.334], ["H", 0.6667, 0.6667, 0.334], ["H", 0.8333, 0.0, 0.334], ["H", 0.6667, 0.1667, 0.334], ["H", 0.8333, 0.5, 0.334], ["H", 0.0, 0.8333, 0.334], ["H", 0.0, 0.3333, 0.334], ["Si", 0.9994, 0.5014, 0.9985], ["Si", 0.1648, 0.834, 0.9983], ["Si", 0.0005, 0.9989, 0.0012], ["Si", 0.1673, 0.3349, 0.0082], ["Si", 0.3357, 0.6685, 0.9974], ["Si", 0.333, 0.1644, 0.0019], ["Si", 0.4996, 0.4987, 0.0008], ["Si", 0.6676, 0.8364, 0.9991], ["Si", 0.5009, 0.0016, 0.9983], ["Si", 0.6708, 0.3355, 0.0015], ["Si", 0.8293, 0.6671, 0.9959], ["Si", 0.8369, 0.1682, 0.0013], ["C", 0.1679, 0.6677, 0.0115], ["C", 0.333, 0.9985, 0.0132], ["C", 0.1674, 0.1673, 0.0145], ["C", 0.3342, 0.5022, 0.0136], ["C", 0.5002, 0.8347, 0.0123], ["C", 0.5003, 0.3322, 0.014], ["C", 0.6649, 0.6678, 0.0126], ["C", 0.8346, 0.0007, 0.0138], ["C", 0.6685, 0.1666, 0.0135], ["C", 0.8355, 0.5038, 0.013], ["C", 0.9986, 0.8317, 0.0127], ["C", 0.0012, 0.3361, 0.0143], ["Si", 0.1668, 0.6675, 0.0526], ["Si", 0.3335, 0.999, 0.0535], ["Si", 0.1667, 0.1661, 0.0551], ["Si", 0.3341, 0.5016, 0.0545], ["Si", 0.4996, 0.8336, 0.0529], ["Si", 0.5007, 0.3332, 0.0541], ["Si", 0.667, 0.6671, 0.053], ["Si", 0.8326, 0.999, 0.0538], ["Si", 0.6664, 0.1658, 0.0536], ["Si", 0.8344, 0.502, 0.0531], ["Si", 0.9988, 0.8316, 0.053], ["Si", 0.9996, 0.3342, 0.0548], ["C", 0.1667, 0.5, 0.0671], ["C", 0.3333, 0.8333, 0.0671], ["C", 0.1667, 1.0, 0.0671], ["C", 0.3333, 0.3333, 0.0671], ["C", 0.5, 0.6667, 0.0671], ["C", 0.5, 0.1667, 0.0671], ["C", 0.6667, 0.5, 0.0671], ["C", 0.8333, 0.8333, 0.0671], ["C", 0.6667, 1.0, 0.0671], ["C", 0.8333, 0.3333, 0.0671], ["C", 0.0, 0.6667, 0.0671], ["C", 0.0, 0.1667, 0.0671], ["Si", 0.1667, 0.5, 0.1076], ["Si", 0.3333, 0.8333, 0.1076], ["Si", 0.1667, 1.0, 0.1076], ["Si", 0.3333, 0.3333, 0.1076], ["Si", 0.5, 0.6667, 0.1076], ["Si", 0.5, 0.1667, 0.1076], ["Si", 0.6667, 0.5, 0.1076], ["Si", 0.8333, 0.8333, 0.1076], ["Si", 0.6667, 1.0, 0.1076], ["Si", 0.8333, 0.3333, 0.1076], ["Si", 0.0, 0.6667, 0.1076], ["Si", 0.0, 0.1667, 0.1076], ["C", 0.1667, 0.6667, 0.1211], ["C", 0.3333, 0.0, 0.1211], ["C", 0.1667, 0.1667, 0.1211], ["C", 0.3333, 0.5, 0.1211], ["C", 0.5, 0.8333, 0.1211], ["C", 0.5, 0.3333, 0.1211], ["C", 0.6667, 0.6667, 0.1211], ["C", 0.8333, 0.0, 0.1211], ["C", 0.6667, 0.1667, 0.1211], ["C", 0.8333, 0.5, 0.1211], ["C", 0.0, 0.8333, 0.1211], ["C", 0.0, 0.3333, 0.1211], ["Si", 0.1667, 0.6667, 0.1614], ["Si", 0.3333, 0.0, 0.1614], ["Si", 0.1667, 0.1667, 0.1614], ["Si", 0.3333, 0.5, 0.1614], ["Si", 0.5, 0.8333, 0.1614], ["Si", 0.5, 0.3333, 0.1614], ["Si", 0.6667, 0.6667, 0.1614], ["Si", 0.8333, 0.0, 0.1614], ["Si", 0.6667, 0.1667, 0.1614], ["Si", 0.8333, 0.5, 0.1614], ["Si", 0.0, 0.8333, 0.1614], ["Si", 0.0, 0.3333, 0.1614], ["C", 1.0, 0.5, 0.1748], ["C", 0.1667, 0.8333, 0.1748], ["C", 0.0, 0.0, 0.1748], ["C", 0.1667, 0.3333, 0.1748], ["C", 0.3333, 0.6667, 0.1748], ["C", 0.3333, 0.1667, 0.1748], ["C", 0.5, 0.5, 0.1748], ["C", 0.6667, 0.8333, 0.1748], ["C", 0.5, 1.0, 0.1748], ["C", 0.6667, 0.3333, 0.1748], ["C", 0.8333, 0.6667, 0.1748], ["C", 0.8333, 0.1667, 0.1748], ["Si", 1.0, 0.5, 0.2152], ["Si", 0.1667, 0.8333, 0.2152], ["Si", 0.0, 0.0, 0.2152], ["Si", 0.1667, 0.3333, 0.2152], ["Si", 0.3333, 0.6667, 0.2152], ["Si", 0.3333, 0.1667, 0.2152], ["Si", 0.5, 0.5, 0.2152], ["Si", 0.6667, 0.8333, 0.2152], ["Si", 0.5, 1.0, 0.2152], ["Si", 0.6667, 0.3333, 0.2152], ["Si", 0.8333, 0.6667, 0.2152], ["Si", 0.8333, 0.1667, 0.2152], ["C", 0.1667, 0.6667, 0.2287], ["C", 0.3333, 0.0, 0.2287], ["C", 0.1667, 0.1667, 0.2287], ["C", 0.3333, 0.5, 0.2287], ["C", 0.5, 0.8333, 0.2287], ["C", 0.5, 0.3333, 0.2287], ["C", 0.6667, 0.6667, 0.2287], ["C", 0.8333, 0.0, 0.2287], ["C", 0.6667, 0.1667, 0.2287], ["C", 0.8333, 0.5, 0.2287], ["C", 0.0, 0.8333, 0.2287], ["C", 0.0, 0.3333, 0.2287], ["H", 0.1667, 0.6667, 0.2516], ["H", 0.3333, 0.0, 0.2516], ["H", 0.1667, 0.1667, 0.2516], ["H", 0.3333, 0.5, 0.2516], ["H", 0.5, 0.8333, 0.2516], ["H", 0.5, 0.3333, 0.2516], ["H", 0.6667, 0.6667, 0.2516], ["H", 0.8333, 0.0, 0.2516], ["H", 0.6667, 0.1667, 0.2516], ["H", 0.8333, 0.5, 0.2516], ["H", 0.0, 0.8333, 0.2516], ["H", 0.0, 0.3333, 0.2516], ["O", 0.0165, 0.3084, 0.8541], ["Tm", 0.0098, 0.332, 0.7085], ["O", 0.8222, 0.9177, 0.7982], ["O", 0.3444, 0.6587, 0.963], ["Tm", 0.1961, 0.2857, 0.7587], ["O", 0.0071, 0.0131, 0.8485], ["Tm", 0.8884, 0.3503, 0.6472], ["Tm", 0.4899, 0.3162, 0.9432], ["O", 0.4102, 0.1304, 0.7227], ["O", 0.965, 0.4718, 0.7357], ["O", 0.1298, 0.046, 0.6845], ["Tm", 0.9838, 0.703, 0.6459], ["O", 0.8148, 0.6675, 0.962], ["O", 0.5039, 0.4958, 0.674], ["O", 0.8588, 0.1825, 0.9667], ["O", 0.7973, 0.6481, 0.6201], ["Tm", 0.5228, 0.0039, 0.9198], ["Ba", 0.5161, 0.4503, 0.8127], ["Tm", 0.5585, 0.3711, 0.6459], ["Tm", 0.1856, 0.6006, 0.7546], ["O", 0.4827, 0.0011, 0.6778], ["O", 0.2938, 0.4942, 0.7812], ["O", 0.5977, 0.2504, 0.9126], ["O", 0.9871, 0.1531, 0.7348], ["Tm", 0.1793, 0.0786, 0.8138], ["O", 0.6262, 0.0723, 0.7461], ["Tm", 0.8656, 0.7666, 0.8363], ["Tm", 0.153, 0.4408, 0.817], ["O", 0.6492, 0.995, 0.8419], ["O", 0.3533, 0.1862, 0.6232], ["Ba", 0.5566, 0.6605, 0.929], ["O", 0.3249, 0.0062, 0.9036], ["O", 0.0957, 0.404, 0.6681], ["Tm", 0.8907, 0.6033, 0.7097], ["Ba", 0.5149, 0.6849, 0.7169], ["O", 0.0474, 0.8507, 0.8028], ["O", 0.1774, 0.3248, 0.621], ["O", 0.7309, 0.8908, 0.6793], ["O", 0.939, 0.4564, 0.9035], ["O", 0.992, 0.4824, 0.9642], ["Tm", 0.7998, 0.0494, 0.7636], ["O", 0.3204, 0.1594, 0.9666], ["O", 0.4466, 0.7223, 0.6672], ["O", 0.7862, 0.5981, 0.8025], ["Tm", 0.8119, 0.3158, 0.9365], ["O", 0.0809, 0.2161, 0.7991], ["O", 0.2857, 0.8292, 0.7474], ["Tm", 0.6091, 0.1598, 0.7071], ["Tm", 0.6657, 0.003, 0.6518], ["O", 0.4991, 0.5062, 0.6205], ["Tm", 0.4207, 0.0712, 0.7653], ["O", 0.3045, 0.234, 0.8473], ["O", 0.8582, 0.738, 0.6785], ["O", 0.6814, 0.8563, 0.9642], ["Tm", 0.1678, 0.7558, 0.8215], ["Tm", 0.8128, 0.4382, 0.7772], ["Tm", 0.4423, 0.2047, 0.8794], ["O", 0.8281, 0.1599, 0.6213], ["Tm", 0.914, 0.9364, 0.7047], ["O", 0.7626, 0.8559, 0.7412], ["Tm", 0.5991, 0.1432, 0.8211], ["O", 0.0175, 0.0166, 0.9668], ["O", 0.9997, 0.5348, 0.62], ["O", 0.6654, 0.8428, 0.62], ["O", 0.0109, 0.8273, 0.7303], ["O", 0.3574, 0.993, 0.8141], ["Tm", 0.8565, 0.0225, 0.9398], ["Tm", 0.1323, 0.2006, 0.878], ["O", 0.7634, 0.559, 0.746], ["O", 0.164, 0.8428, 0.9633], ["O", 0.8086, 0.2125, 0.7993], ["O", 0.9883, 0.9757, 0.6206], ["Tm", 0.8849, 0.4277, 0.8628], ["O", 0.3413, 0.2894, 0.9063], ["O", 0.9882, 0.6572, 0.851], ["O", 0.6484, 0.3048, 0.8515], ["O", 0.1419, 0.7465, 0.6799], ["O", 0.4812, 0.4797, 0.9664], ["O", 0.4669, 0.8012, 0.8981], ["O", 0.4965, 0.9837, 0.6205], ["Tm", 0.1511, 0.133, 0.6434], ["O", 0.7513, 0.1063, 0.9145], ["O", 0.0612, 0.5543, 0.7949], ["O", 0.7886, 0.4507, 0.6731], ["Tm", 0.6713, 0.706, 0.6523], ["O", 0.5933, 0.2744, 0.7859], ["Tm", 0.5105, 0.7802, 0.8552], ["Tm", 0.8753, 0.0934, 0.8289], ["Tm", 0.3324, 0.8239, 0.6497], ["O", 0.5018, 0.0101, 0.9637], ["O", 0.2222, 0.4588, 0.7268], ["Tm", 0.171, 0.0094, 0.9364], ["O", 0.6677, 0.3336, 0.9668], ["O", 0.1714, 0.8406, 0.6207], ["O", 0.3121, 0.6535, 0.6192], ["O", 0.2927, 0.1724, 0.7748], ["O", 0.6903, 0.3277, 0.6196], ["O", 0.6439, 0.6858, 0.8511], ["O", 0.8015, 0.1918, 0.6827], ["Ba", 0.1684, 0.6631, 0.927], ["Tm", 0.3167, 0.5079, 0.6508], ["O", 0.0276, 0.0511, 0.9104], ["Tm", 0.8708, 0.7735, 0.7689], ["Tm", 0.2238, 0.9274, 0.7096], ["O", 0.2947, 0.6527, 0.8362]]}, "definitions": "The barrier for holes is the channel's valence edge less the insulator's, and that for electrons is the insulator's conduction edge less the channel's. By our own rule, the glass's valence edge passes over one filled level for every 20 anions, which in oxides usually puts it 0.2 to 0.7 eV under the highest, and with nitrogen can put it further. Its conduction edge passes over up to as many empty levels that are spread over fewer than ten atoms.", "run_times": ["r²SCAN and HSE06 on the channel's crystal in our DFT code (8 atoms): 8 s on 16 vCPUs (Intel Xeon).", "melt, quench and vibrations of the glass with PET-MAD, 6 runs (98 atoms): 1,372 to 1,481 s each on 4 vCPUs (AMD EPYC).", "r²SCAN relaxation of the glass in our DFT code, 6 runs (98 atoms): 196 to 450 s each on 16 vCPUs (AMD EPYC).", "levels of the glass in our DFT code, once with HSE06 and twice with dielectric-dependent PBE0, 6 runs (98 atoms): 214 to 361 s each on 16 vCPUs (AMD EPYC).", "melt and quench of the insulator on the channel with PET-MAD, 10 runs (273 atoms): 644 to 1,509 s each on 16 vCPUs (AMD EPYC, Intel Xeon).", "r²SCAN relaxation of the stack in our DFT code, 10 runs (369 atoms): 241 to 536 s each on 16 vCPUs (AMD EPYC)."]}